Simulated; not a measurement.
{"formula": "CsLi2BS3", "space_group": "Pnma", "property": "effective masses", "method": {"name": "r²SCAN without spin–orbit coupling or phonons, as the bare bands' conductivity masses, averaged over each edge's carriers at 300 K", "program": "The DFT code and BoltzTraP2 26.3.1", "known_error": "In our tests against HSE06 with spin–orbit coupling, r²SCAN's mean masses were 8% off for the electrons of 12 semiconductors and 13% off for the holes of nine, which were mostly too light."}, "notes": ["A carrier's mass is the harmonic mean over directions.", "The distance to the next band is the least at one k-point, among the states within 0.1 eV of the edge.", "Coordinates of k are in the reciprocal axes of the conventional cell.", "The remaining notes are on the crystal's structure and ground state.", "The gap in r²SCAN is typically 20 to 30% too narrow, by our tests."], "structure": {"cell": {"a": 10.023, "b": 8.005, "c": 8.074}, "sites": [["Cs", "4c", 0.0053, 0.25, 0.0578], ["Li", "8d", 0.1319, 0.038, 0.5356], ["B", "4c", 0.3316, 0.25, 0.846], ["S", "4c", 0.4596, 0.25, 0.0106], ["S", "8d", 0.23, 0.549, 0.2749]], "relaxed_in": "r²SCAN", "starting_structure": "a measured one from the Crystallography Open Database"}, "values": {"electron_mass_mₑ": 1.3, "electron_masses_by_direction_mₑ": {"along b": 0.74, "along c": 1.8, "along a": 2.2}, "electron_density_of_states_mass_mₑ": 2.0, "effective_density_of_conduction_states_at_300_K_per_cm3": 6.9e+19, "conduction_bottom_at": "near k = (0, 0, 0.36)", "distance_to_the_next_conduction_band_eV": 0.0, "hole_mass_mₑ": 2.5, "hole_masses_by_direction_mₑ": {"along b": 1.3, "along c": 3.9, "along a": 7.7}, "hole_density_of_states_mass_mₑ": 2.9, "effective_density_of_valence_states_at_300_K_per_cm3": 1.2e+20, "valence_top_at": "Γ", "distance_to_the_next_valence_band_eV": 0.0}, "ground_state": {"method": "r²SCAN", "program": "dft", "energy_above_hull_meV_per_atom": 0, "magnetic_order": "none"}, "run_times": {"this_property": ["r²SCAN single point with band energies, 6 runs (28 atoms, 3×3×3 k-mesh): from 9 s (bands at 21 k-points) to 49 s (bands at 320 k-points) on 16 vCPUs (AMD EPYC), summing to 3.1 min.", "r²SCAN single point with band energies (28 atoms, 3×3×3 k-mesh, bands at 1 k-point): 15 s on 4 vCPUs (AMD EPYC).", "BoltzTraP2, band interpolation and Boltzmann transport (28 atoms, 12 bands, 397 irreducible k-points): 11 s on 4 vCPUs (AMD EPYC).", "Together these used 51 vCPU-minutes."]}}